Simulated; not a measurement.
{"material": "amorphous SiO₂/largely crystalline HfO₂ with an oxide layer of 75% Ag and 25% B", "family": "dipole layers between amorphous silica and largely crystalline hafnia", "design": {"dopant": "B", "codopant": "Ag", "share": 75}, "added_cations_1e14_per_cm2": {"Ag": 5.44, "B": 1.81}, "method": "Learned potentials made this structure. NEP89 quenched the two films, and PET-MAD relaxed them, and then, with every mass set to 25 u, melted the middle of the stack at 5000 K, held it at 3200 K for 4.5 ps, cooled it to 1400 K in 9 ps and then to 100 K, and relaxed it. r²SCAN at 500 eV (PAW, Γ point, dipole correction) then relaxed it for up to 12 steps, towards 0.12 eV/Å. Atoms tagged 0 stayed where the potentials put them, and those tagged 2 moved as one body. The undoped stacks' and crystalline oxides' values were calculated beforehand in the DFT code, with the same PAW files. A threshold shift is the vacuum step of a blank, which is the same stack with a layer of HfO₂, less this stack's.", "check_against_measurements": "This method missed its check: for six elements, differences between mean shifts were 0.32 V off, where 0.25 was allowed and predicting no change gives 0.44. That supports a large change's direction, and not its size. The other quantities are unchecked. No measured shift was compared for Ag. No measured shift was compared for B.", "limits": "There is no silicon channel, gate metal or fixed charge, and the layer was put at the interface by hand. The potentials have no explicit long-range electrostatics. PET-MAD's energies favour large dipoles more than r²SCAN's do, so it probably exaggerates differences between layers. The slab's free faces can set its gap. The melt's height is fixed by an assumed volume for each oxide, which the added thickness mostly repeats.", "note": "This is one small glass. Its step scatters from glass to glass by 0.6 to 1.2 V, depending on the layer, so only the mean of many is a prediction. A state's shares are as the DFT code divides it among the atoms, and another division would give other shares.", "zero_of_the_shifts": "The blank only adds HfO₂ to HfO₂, which should shift nothing, yet its vacuum step lies 0.26 ± 0.05 V from that of the stack with no layer, for an unknown cause. So the zero of these shifts is unsure by about that much, and those from the blank were mostly more negative than the measured ones.", "threshold_shift_of_all_cells_V": {"mean": -0.777, "standard_error": 0.094, "cells": 124, "mean_from_the_stack_with_no_layer": -0.51}, "r2SCAN": {"vacuum_step_hafnia_less_silica_eV": 0.104, "slab_gap_eV": 2.782, "highest_filled_state_shares": {"O": 0.4, "Si": 0.01, "Hf": 0.02, "Ag": 0.57, "B": 0.0}, "lowest_empty_state_shares": {"O": 0.45, "Si": 0.04, "Hf": 0.05, "Ag": 0.44, "B": 0.01}, "threshold_shift_V": -1.654, "largest_force_left_eV_per_angstrom": 0.09, "dopants": {"Ag": {"effective_coordination_number": 2.67, "oxygen_bond_angstrom": 2.269, "share_of_its_oxygens_on_Si": 0.58, "share_of_its_oxygens_on_Hf": 0.5}, "B": {"effective_coordination_number": 2.98, "oxygen_bond_angstrom": 1.372, "share_of_its_oxygens_on_Si": 0.33, "share_of_its_oxygens_on_Hf": 0.67}}, "Si_O_Si_bridges": 41, "oxygens_on_one_Si": 14, "O_O_bonds": 0}, "structure_from_the_learned_potentials": {"cell_angstrom": [10.5, 10.5, 29.0], "elements": "O O Si O O O O O O O Si O O O Si Si O O Si Si O O Si Si O O Si O Si Si O Si Si Si Si Si O Si Si O Si O Si O O O O O Si O O O O O O Si O O O O O O O Si O O Si O O O O O Hf O O Hf O O O O O Hf Hf Hf O Hf O O O O Hf O O O Hf O O Hf Hf O O O O O O O Hf O O O Hf Hf Hf O O O O O O O O Hf O O O Hf Hf Hf O Hf O Hf O O Hf O O O O Hf Hf Hf O O Ag Ag O Ag O Ag B O B Ag O O Ag O", "tags": "01011101001011010000100101111100011100000000010100001111011111011111100021121221221111222221221111221121121221112112212122112112122221121122122111111111111111", "positions_angstrom": [[8.918, 8.432, 8.581], [3.182, 1.04, 11.997], [9.775, 1.052, 7.347], [8.064, 10.467, 10.545], [9.883, 6.171, 9.934], [5.526, 0.152, 11.123], [4.837, 8.443, 8.179], [7.899, 7.539, 10.891], [6.283, 1.078, 8.795], [0.777, 1.049, 6.76], [9.391, 10.102, 11.444], [5.702, 6.305, 5.751], [10.449, 0.873, 11.424], [4.836, 6.809, 10.179], [7.134, 6.383, 6.623], [4.798, 9.06, 14.095], [3.78, 4.45, 5.496], [2.109, 9.531, 5.635], [1.842, 8.138, 6.476], [5.511, 2.351, 8.149], [0.406, 4.905, 17.59], [2.535, 3.349, 7.449], [4.111, 5.93, 6.146], [7.131, 3.744, 11.811], [6.579, 3.515, 7.926], [3.91, 9.194, 12.725], [0.315, 1.788, 10.101], [3.775, 5.424, 12.112], [0.648, 5.32, 15.992], [9.208, 7.67, 9.98], [4.159, 5.885, 7.77], [8.142, 3.76, 7.648], [2.794, 3.078, 9.018], [3.071, 2.188, 13.164], [2.42, 4.736, 11.528], [9.53, 4.623, 10.372], [8.94, 2.442, 7.048], [2.239, 0.499, 6.333], [9.228, 8.556, 6.99], [8.087, 7.658, 6.221], [5.133, 6.892, 8.614], [8.111, 5.044, 6.623], [3.501, 2.99, 6.185], [4.367, 2.756, 9.218], [4.866, 2.257, 6.675], [0.056, 3.354, 10.514], [2.849, 6.98, 5.828], [6.065, 4.694, 11.066], [3.508, 9.333, 8.508], [3.264, 0.193, 7.614], [6.653, 6.576, 8.165], [2.259, 8.384, 8.045], [10.17, 8.799, 10.745], [1.222, 5.756, 11.741], [2.243, 3.368, 12.382], [4.01, 10.276, 11.492], [0.204, 7.961, 6.533], [2.558, 4.39, 9.937], [7.116, 2.307, 11.066], [6.349, 9.344, 13.545], [8.865, 9.601, 12.876], [3.706, 10.017, 17.824], [8.663, 4.085, 9.159], [6.755, 0.885, 10.368], [3.348, 9.595, 10.131], [8.595, 4.488, 11.716], [5.173, 5.965, 11.528], [1.843, 1.858, 9.555], [0.251, 6.901, 15.936], [9.102, 10.183, 6.738], [2.8, 1.732, 5.402], [9.939, 0.973, 8.967], [10.395, 8.043, 23.171], [5.154, 0.241, 20.012], [4.702, 2.687, 19.402], [6.894, 2.796, 23.173], [8.745, 10.249, 19.966], [1.648, 4.089, 23.545], [3.395, 1.32, 21.784], [3.599, 4.82, 17.518], [10.393, 9.295, 21.587], [3.395, 2.794, 23.171], [0.037, 9.738, 19.382], [10.305, 5.999, 19.165], [5.869, 6.848, 12.654], [5.141, 8.864, 17.01], [8.645, 1.65, 23.598], [3.395, 6.571, 21.786], [6.896, 6.57, 21.785], [8.643, 9.339, 23.545], [8.645, 5.458, 22.073], [8.463, 6.677, 17.679], [10.396, 6.573, 21.782], [1.644, 1.648, 23.596], [7.564, 7.904, 12.8], [6.76, 3.62, 13.39], [10.087, 4.38, 15.209], [8.908, 7.59, 16.018], [3.395, 8.044, 23.172], [5.144, 1.648, 23.597], [1.694, 0.16, 19.928], [2.156, 5.289, 15.383], [10.394, 1.322, 21.785], [4.31, 7.835, 15.073], [6.496, 0.066, 17.222], [5.145, 6.898, 23.597], [4.039, 5.761, 15.872], [6.894, 9.294, 21.589], [10.394, 4.045, 21.591], [0.174, 7.896, 18.864], [6.911, 10.413, 19.224], [7.187, 10.341, 15.373], [6.896, 8.043, 23.172], [1.626, 5.37, 19.921], [6.375, 8.464, 18.713], [5.14, 4.089, 23.546], [8.641, 4.09, 23.547], [10.222, 0.448, 17.676], [6.895, 1.321, 21.786], [5.19, 6.81, 17.276], [8.647, 6.898, 23.598], [5.145, 0.208, 22.072], [8.497, 6.886, 14.184], [4.615, 2.659, 13.426], [3.394, 4.044, 21.587], [3.43, 0.903, 19.189], [6.67, 6.394, 18.674], [1.643, 0.208, 22.07], [5.242, 5.32, 19.887], [5.144, 5.458, 22.073], [5.144, 9.338, 23.546], [8.643, 0.209, 22.072], [6.894, 4.043, 21.589], [5.142, 4.488, 14.888], [3.299, 4.264, 19.323], [1.643, 9.339, 23.543], [2.224, 1.76, 14.429], [8.497, 5.529, 19.939], [3.395, 9.293, 21.588], [10.395, 2.794, 23.173], [6.538, 3.409, 19.558], [1.644, 5.459, 22.073], [1.643, 6.898, 23.598], [9.222, 9.594, 15.992], [10.457, 2.705, 18.128], [8.317, 3.726, 16.468], [4.973, 10.233, 15.243], [0.151, 2.958, 13.64], [7.512, 1.851, 19.016], [2.355, 2.293, 16.454], [5.47, 3.603, 13.923], [2.33, 2.557, 18.622], [9.45, 0.355, 16.554], [10.334, 6.129, 13.275], [8.661, 1.287, 15.93], [6.973, 8.448, 15.881], [1.891, 7.766, 11.042], [6.831, 4.484, 17.937]]}, "structure_after_r2SCAN": {"cell_angstrom": [10.5, 10.5, 29.0], "elements": "O O Si O O O O O O O Si O O O Si Si O O Si Si O O Si Si O O Si O Si Si O Si Si Si Si Si O Si Si O Si O Si O O O O O Si O O O O O O Si O O O O O O O Si O O Si O O O O O Hf O O Hf O O O O O Hf Hf Hf O Hf O O O O Hf O O O Hf O O Hf Hf O O O O O O O Hf O O O Hf Hf Hf O O O O O O O O Hf O O O Hf Hf Hf O Hf O Hf O O Hf O O O O Hf Hf Hf O O Ag Ag O Ag O Ag B O B Ag O O Ag O", "tags": "01011101001011010000100101111100011100000000010100001111011111011111100021121221221111222221221111221121121221112112212122112112122221121122122111111111111111", "positions_angstrom": [[8.918, 8.432, 8.581], [3.188, 1.1, 11.93], [9.775, 1.052, 7.347], [8.067, 10.447, 10.552], [9.89, 6.172, 9.869], [5.534, 0.184, 11.119], [4.837, 8.443, 8.179], [7.911, 7.522, 10.884], [6.283, 1.078, 8.795], [0.777, 1.049, 6.76], [9.396, 10.084, 11.451], [5.702, 6.305, 5.751], [10.463, 0.838, 11.411], [4.851, 6.801, 10.177], [7.134, 6.383, 6.623], [4.829, 9.117, 14.049], [3.78, 4.45, 5.496], [2.109, 9.531, 5.635], [1.842, 8.138, 6.476], [5.511, 2.351, 8.149], [0.518, 4.969, 17.512], [2.535, 3.349, 7.449], [4.111, 5.93, 6.146], [7.142, 3.741, 11.784], [6.579, 3.515, 7.926], [3.896, 9.25, 12.702], [0.318, 1.778, 10.109], [3.71, 5.474, 12.096], [0.756, 5.402, 15.924], [9.218, 7.66, 9.974], [4.159, 5.885, 7.77], [8.142, 3.76, 7.648], [2.794, 3.078, 9.018], [3.103, 2.214, 13.128], [2.371, 4.72, 11.547], [9.553, 4.63, 10.357], [8.94, 2.442, 7.048], [2.239, 0.499, 6.333], [9.228, 8.556, 6.99], [8.087, 7.658, 6.221], [5.133, 6.892, 8.614], [8.111, 5.044, 6.623], [3.501, 2.99, 6.185], [4.367, 2.756, 9.218], [4.866, 2.257, 6.675], [0.056, 3.345, 10.495], [2.849, 6.98, 5.828], [6.003, 4.642, 11.082], [3.508, 9.333, 8.508], [3.264, 0.193, 7.614], [6.653, 6.576, 8.165], [2.259, 8.384, 8.045], [10.177, 8.778, 10.751], [1.152, 5.728, 11.692], [2.215, 3.394, 12.457], [4.011, 10.32, 11.459], [0.204, 7.961, 6.533], [2.553, 4.369, 9.957], [7.162, 2.31, 11.032], [6.362, 9.339, 13.445], [8.872, 9.584, 12.889], [3.838, 10.124, 17.762], [8.663, 4.085, 9.159], [6.775, 0.886, 10.362], [3.355, 9.617, 10.118], [8.574, 4.527, 11.668], [5.138, 5.94, 11.523], [1.842, 1.852, 9.539], [0.305, 6.958, 15.834], [9.102, 10.183, 6.738], [2.8, 1.732, 5.402], [9.939, 0.973, 8.967], [10.524, 8.034, 23.093], [5.311, 0.278, 19.931], [4.885, 2.744, 19.333], [7.023, 2.786, 23.095], [8.863, 10.267, 19.871], [1.776, 4.079, 23.467], [3.524, 1.311, 21.705], [3.722, 4.85, 17.451], [10.522, 9.286, 21.509], [3.524, 2.785, 23.093], [0.163, 9.735, 19.326], [10.438, 5.992, 19.144], [5.866, 6.803, 12.646], [5.236, 8.954, 16.94], [8.774, 1.64, 23.519], [3.524, 6.562, 21.707], [7.025, 6.561, 21.707], [8.772, 9.329, 23.467], [8.774, 5.449, 21.994], [8.537, 6.773, 17.682], [10.524, 6.563, 21.703], [1.772, 1.638, 23.517], [7.56, 7.85, 12.794], [6.815, 3.585, 13.369], [10.218, 4.444, 15.104], [8.943, 7.576, 15.972], [3.524, 8.035, 23.094], [5.273, 1.639, 23.519], [1.816, 0.167, 19.848], [2.266, 5.378, 15.338], [10.523, 1.312, 21.706], [4.349, 7.905, 15.034], [6.67, 0.132, 17.086], [5.274, 6.889, 23.519], [4.147, 5.81, 15.83], [7.023, 9.284, 21.51], [10.523, 4.036, 21.513], [0.303, 7.888, 18.835], [7.058, 10.524, 19.099], [7.313, 10.35, 15.237], [7.025, 8.034, 23.094], [1.762, 5.375, 19.852], [6.486, 8.565, 18.606], [5.269, 4.08, 23.468], [8.77, 4.081, 23.469], [10.346, 0.433, 17.578], [7.024, 1.312, 21.707], [5.258, 6.898, 17.228], [8.776, 6.888, 23.519], [5.274, 0.198, 21.994], [8.47, 6.811, 14.166], [4.645, 2.697, 13.361], [3.523, 4.035, 21.509], [3.568, 0.952, 19.184], [6.721, 6.502, 18.622], [1.772, 0.199, 21.992], [5.369, 5.369, 19.813], [5.273, 5.449, 21.995], [5.273, 9.329, 23.467], [8.772, 0.2, 21.994], [7.023, 4.034, 21.511], [5.211, 4.488, 14.856], [3.448, 4.286, 19.267], [1.772, 9.33, 23.465], [2.416, 1.638, 14.441], [8.617, 5.447, 19.856], [3.524, 9.284, 21.51], [10.524, 2.785, 23.095], [6.722, 3.511, 19.447], [1.773, 5.449, 21.995], [1.772, 6.889, 23.519], [9.3, 9.553, 15.943], [10.566, 2.722, 17.849], [8.397, 4.171, 16.32], [5.081, 10.297, 15.174], [0.31, 2.296, 14.748], [7.674, 1.945, 18.905], [2.634, 2.305, 16.447], [5.518, 3.604, 13.89], [2.471, 2.595, 18.601], [9.592, 0.313, 16.451], [10.242, 5.95, 13.232], [8.884, 1.264, 15.737], [7.038, 8.468, 15.761], [1.871, 7.815, 11.299], [6.891, 4.605, 17.799]]}, "run_times": ["melt and quench of 2 cells with the learned potential PET-MAD, 64 runs (158 atoms): 3,214 to 6,331 s each on 4 vCPUs (AMD EPYC, Intel Xeon).", "r²SCAN relaxation, 126 runs (158 atoms): 135 to 856 s each on 16 vCPUs (AMD EPYC, Intel Xeon).", "HSE06 single point, 4 runs (158 atoms): 378 to 540 s each on 16 vCPUs (AMD EPYC)."]}